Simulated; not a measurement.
{"formula": "Mo3Ni3C", "space_group": "Fd-3m", "property": "plasma frequency and Fermi velocity", "method": {"name": "r²SCAN", "program": "The DFT code and BoltzTraP2 26.3.1", "known_error": "In our tests on 28 metals, its plasma frequencies missed the measured ones by 13% in the median and were mostly too high, most of all in the magnets Fe and FeSn, at 1.7 and 2.6 times the measured."}, "notes": ["BoltzTraP2 interpolated the bands from 2925 irreducible k-points. The sums over the Fermi surface are at 300 K, without spin–orbit coupling. The plasma frequency is Drude's, unscreened. All electrons are taken to have one mean free path λ, which isn't calculated. Correlations that make electrons heavier are left out.", "These are the figures of the magnetic order that is given, and can change much with that order."], "caution": "The crystal's structure or ground state is in some doubt; see the notes after the results.", "values": {"plasma_frequency_eV": 2.31, "rms_fermi_velocity_1e5_m_per_s": 1.49, "resistivity_times_mean_free_path_1e-16_ohm_m2": 15.2, "spin_polarisation_of_current_percent": 11}, "structure": {"origin_choice": 2, "cell": {"a": 10.99}, "sites": [["Mo", "48f", 0.4197, 0.125, 0.125], ["Ni", "16c", 0, 0, 0], ["Ni", "32e", 0.2081, 0.2081, 0.2081], ["C", "16d", 0.5, 0.5, 0.5]], "relaxed_in": "r²SCAN", "starting_structure": "a calculated one from the Materials Project"}, "ground_state": {"method": "r²SCAN", "program": "dft", "energy_above_hull_meV_per_atom": 45, "magnetic_order": "ferromagnetic", "kind_of_order_is_decided_in_this_method": false}, "notes_on_the_results": {"notes": ["The mean plasma frequency is 1.71 eV for the majority spin and 1.54 eV for the minority spin, which add in squares. In these sums the two spins have 0.45 and 0.64 states per eV and atom, with root-mean-square velocities of 1.73 and 1.30 × 10⁵ m/s. With one relaxation time, the current's spin polarisation is 11%, in favour of the majority spin.", "The remaining notes are on the crystal's structure and ground state.", "The magnetic order is undecided, since the lowest states are too close to rank with confidence. DFT often gives a metal weak moments that the real one lacks, so this one's may not be real."]}, "run_times": {"this_property": ["r²SCAN single point with band energies, 36 runs (28 atoms, 7×7×7 k-mesh, spin-polarised): from 28 s (bands at 16 k-points) to 2.5 min (bands at 225 k-points) on 16 vCPUs (AMD EPYC), summing to 52 min.", "BoltzTraP2, band interpolation and Boltzmann transport, 7 runs (28 atoms): from 8 s (39 bands, 16 irreducible k-points) to 3.2 min (39 bands, 2,925 irreducible k-points) on 4 vCPUs (Intel Xeon), summing to 5.0 min.", "Together these used 14 vCPU-hours."]}}